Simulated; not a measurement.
{"formula": "Ti2Co3Ni", "space_group": "R-3m", "property": "magnetic ordering temperature, exchange couplings and magnons", "method": {"name": "r²SCAN linear response, with a classical Monte Carlo", "program": "The DFT code and UppASD 6.0.2"}, "notes": ["The spins are turned slightly, with all the electrons free to relax, and the energy is mapped on E = −Σ J e·e over pairs of unit vectors, so a positive J favours parallel spins.", "The Curie–Weiss temperature is much rougher than an ordering temperature, and can have the wrong sign where couplings compete.", "A coupling's neighbours are the number of such pairs that an atom of its first site has, on average.", "The remaining notes are on the crystal's structure and ground state.", "r²SCAN puts the magnetic metals Cr, Fe and Co too low in energy beside many of their compounds, so one that has been made can seem unstable, most of all where that element is among its competing phases.", "r²SCAN can give a metal moments that are too large, or that the real one lacks, and can choose the wrong order."], "caution": "Some of these results are doubtful; see the notes after them.", "values": {"curie_temperature_K": 911, "mean_field_temperature_K": 1360, "curie_weiss_temperature_K": 1360, "model_keeps_the_order": true, "magnon_bandwidth_meV": 1170, "spin_wave_stiffness_meV_Å2": 947, "exchange_stiffness_pJ_per_m": 14, "mean_spins_with_what_they_induce_μB": {"Co": 0.93}, "chief_couplings": [{"pair": "Co–Co", "distance_Å": 2.33, "neighbours": 4, "J_meV": 73.1}, {"pair": "Co–Co", "distance_Å": 4.04, "neighbours": 4, "J_meV": 4.4}, {"pair": "Co–Co", "distance_Å": 4.2, "neighbours": 4, "J_meV": 11.1}, {"pair": "Co–Co", "distance_Å": 4.66, "neighbours": 2, "J_meV": 2.4}, {"pair": "Co–Co", "distance_Å": 4.66, "neighbours": 4, "J_meV": -2.3}, {"pair": "Co–Co", "distance_Å": 4.8, "neighbours": 2, "J_meV": -7.1}, {"pair": "Co–Co", "distance_Å": 4.8, "neighbours": 4, "J_meV": 2.8}]}, "structure": {"cell": {"a": 4.66, "c": 11.93}, "sites": [["Ti", "6c", 0, 0, 0.3791], ["Co", "9d", 0.5, 0, 0.5], ["Ni", "3a", 0, 0, 0]], "relaxed_in": "r²SCAN", "starting_structure": "a calculated one from the Alexandria database"}, "ground_state": {"method": "r²SCAN", "program": "dft", "energy_above_hull_meV_per_atom": 72, "magnetic_order": "ferrimagnetic"}, "notes_on_the_results": {"notes": ["In this calculation it is a metal. The moment on Ti (0.79 μB) counts as induced, and not as a spin. Induced moments are by Hirshfeld's partitioning.", "All of one atom's couplings add up to: Co +352 meV. The model fades them out between 12 and 24 Å, and each sum is of the faded ones, though the chief couplings are given whole.", "In the model this order is stable against every small turn, so no spiral, canting or other order lies lower.", "Moments this small change their size as they turn, which the model leaves out, so the temperatures may be wrong by a factor of two or more.", "The magnons are from linear spin-wave theory without anisotropy. Their stiffness is the geometric mean of three principal values that run from 770 to 1100 meV Å². The higher magnons would be broadened by the electrons' spin flips. The model holds these small moments at a fixed size, so its magnons may be far off.", "The response is on a k-mesh of 1,331 points, with a smearing of 0.1 eV.", "A metal's distant couplings converge slowly. In our test on 142 metals of up to 16 atoms, by the force theorem, a k-mesh 1.5 times as fine, with the couplings faded out by 36 Å, changed the mean-field temperature by a median 1%. It changed those stiffnesses and magnon speeds that we would give as values by a median 3%, and one in ten by over 14%, and it reversed the order's stability against small turns in 9 of the metals."]}, "run_times": {"this_property": ["r²SCAN single point (6 atoms, 6×6×6 k-mesh, spin-polarised, light settings): 8 s on 4 vCPUs (Intel Xeon).", "r²SCAN single point with exchange couplings (6 atoms, 11×11×11 k-mesh, spin-polarised): 14 min on 8 vCPUs (Intel Xeon).", "UppASD, classical Heisenberg Monte Carlo temperature scan with the model's ground state and spin waves (3 spins and 3,486 couplings per cell, supercells of some thousands of spins): 7.1 min on 4 vCPUs (AMD EPYC).", "Together these used 2.3 vCPU-hours."]}}